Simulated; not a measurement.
{"formula": "KTl2Sn2Br7", "space_group": "Imm2", "property": "Bader charges", "method": {"name": "r²SCAN+rVV10, with Bader's analysis of the density", "program": "our DFT code", "known_error": "In our tests on over 100 crystals, our DFT code's and VASP's mean charges of an element differed by 0.01 e in the median, and by about 0.3 e at most, in perchlorates, where our DFT code's match a calculation with all the electrons."}, "notes": ["A Bader charge is not an oxidation state: in a salt it's usually smaller, and in an alloy it also counts how the atoms share the space.", "Our own script averages the atoms' charges, and gives any maximum of the density on a bond between two like atoms of a non-metal or metalloid to those atoms.", "The values leave out spin–orbit coupling.", "The remaining notes are on the crystal's structure and ground state.", "Without spin–orbit coupling, the gap in r²SCAN+rVV10 of a halide of Tl or Pb is typically about 10% too narrow.", "With spin–orbit coupling a gap in r²SCAN+rVV10 is usually too narrow, so it needn't be nearer the real one than the gap without."], "structure": {"cell": {"a": 5.756, "b": 24.38, "c": 6.418}, "sites": [["K", "2a", 0, 0, 0], ["Tl", "4d", 0, 0.2906, 0.512], ["Sn", "4d", 0, 0.387, 0.909], ["Br", "2b", 0, 0.5, 0.7916], ["Br", "4d", 0, 0.1135, 0.3517], ["Br", "4d", 0, 0.2662, 1.034], ["Br", "4d", 0, 0.4163, 0.3101]], "relaxed_in": "r²SCAN+rVV10", "starting_structure": "a calculated one from the Alexandria database"}, "values": {"mean_charges_e": {"K": 0.89, "Tl": 0.67, "Sn": 1.15, "Br": -0.65}, "mean_basin_volumes_Å3": {"K": 24.2, "Tl": 32.8, "Sn": 23.5, "Br": 40.6}}, "ground_state": {"method": "r²SCAN+rVV10", "program": "our DFT code", "energy_above_hull_meV_per_atom": 81, "magnetic_order": "none"}, "notes_on_the_results": {"notes": ["The basins leave out 6% of the cell, where the density is under 0.001 electrons per bohr³."]}, "run_times": {"this_property": ["Our DFT code, r²SCAN+rVV10 single point with Bader charges (12 atoms, 100 k-points): 2.4 min on 4 vCPUs (Intel Xeon)."]}}